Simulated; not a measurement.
{"property": "adsorption energy", "adsorbate": "SiMe3Cl", "adsorbate_name": "chlorotrimethylsilane", "adsorbate_formula": "C3H9ClSi", "surface": "TiN(111), with a full layer of F in the places of the next N", "series": ["Adsorption of SiMe3Cl on TiN(111), changing how the surface is ended"], "definition": "The energy of the slab with one adsorbate, less those of the relaxed clean slab and the free adsorbate, so that a negative one means binding. It has no zero-point, thermal or spin–orbit term.", "method": "Plane-wave PAW DFT, with a dipole correction and Gaussian smearing of 0.2 eV, extrapolated to none. r²SCAN+rVV10 relaxed the slabs at a cutoff of 570 eV with a shifted 2×2 mesh, and their energies are single points with a shifted 3×3 mesh. rev-vdW-DF2 and vdW-DF2 each relaxed the lowest structure and its references again, with no search of its own (so a looser form may be lower in it) and with the slab scaled to its own lattice, at 510 eV (570 for vdW-DF2). The free adsorbate is in a box, at Γ with 0.01 eV of smearing, relaxed from a conformer that the learned potential OrbMol chose. The DFT code's cutoffs are the middle of a smooth edge, and its single points have its search for lower electronic states. The slab's runs have no spin.", "slab": "The slab was cut from the bulk crystal, with 7 atomic layers, of which 4 are Ti. The lowest 3 are held at the bulk's places. A held layer of O covers its back. Its cell has 48 Ti, 36 N, 12 F and 12 O, and one adsorbate on one side, which is 1.08 per nm².", "search": "The learned potential PET-MAD with D3 and another learned potential proposed poses from 240 starts and 48 further moves. DFT took a few steps in 13 trials, and went on to relax 7. The search was for the whole molecule, and didn't look for its reactions, whose products may lie much lower. Starts were put in contact, so a barrier may lie between the gas and a structure here.", "known_errors": "This sort of face wasn't checked against measurements. On others r²SCAN+rVV10 mostly bound small adsorbates too strongly, with mean errors of 23% for atoms, radicals and CO on bare metals, 31% for other molecules there and 41% on bare conducting compounds. Against the RPA on its own structures, on Cu, Ru, Mo and TiN, r²SCAN+rVV10 bound molecules more strongly by 0.42 eV on average (44%, in 38 cases), and atoms and radicals by 0.45 eV (12%, in 17). rev-vdW-DF2 did so by 21% and 13%. In 70 random cases, two searches that were at least as thorough as this one differed by over 0.05 eV in five (by up to 1.2 eV, or about 50%), and in a sixth only one of them found a minimum with the molecule whole. So a lower structure is missed in a few per cent or more. In 25 cases, 1.3 to 2 times the area moved the energy by 0.02 eV on average (1%), and 0.19 at most. On ten metallic faces two more held layers moved CO's and O's energies by 0.06 eV on average (2%), and by 0.13 at most.", "notes": ["The full, ordered layer is an idealised ending."], "adsorption_energy_eV": {"r²SCAN+rVV10": -0.36, "rev-vdW-DF2": -0.3, "vdW-DF2": -0.36}, "agreement": "The 3 functionals agree on the sign. They span 0.06 eV, or 17% of r²SCAN+rVV10's value.", "lower_product_from_another_start": {"about": "So in r²SCAN+rVV10 the whole adsorbate is at best metastable. The barrier to this wasn't calculated and may be high, and other products may lie lower.", "binding": "It is split into C3H9FSi (with F from the slab, with no bond to the surface) and Cl (bonded to the surface's Ti). Within the adsorbate 1 Si–Cl bond opened. Within the slab 3 Ti–F bonds opened.", "energy_from_the_same_zero_eV": {"r²SCAN+rVV10": -0.96, "rev-vdW-DF2": -0.79, "vdW-DF2": -0.81}}, "in_r²SCAN+rVV10": {"geometry": {"about": "A bond here is a distance within 0.4 Å of the sum of two covalent radii, or 0.3 Å with H.", "binding": "No atom of it is within bonding distance of the surface, and it has no ordinary hydrogen bond.", "pair_that_comes_nearest_to_a_bond_ang": {"adsorbate Cl to surface F": 3.21}, "height_of_its_lowest_Cl_over_the_outermost_F_ang": 2.79, "largest_move_in_the_slab_but_for_H_ang": {"F": 0.14}, "shortest_distance_to_its_periodic_images_ang": 6.11}, "parts_of_the_energy_eV": {"straining_the_slab": 0.01, "straining_the_adsorbate": 0.0, "between_its_periodic_images_without_the_slab": -0.01, "joining_the_two_in_those_shapes": -0.36}, "rVV10's_term_within_the_whole_eV": -0.3, "bader_charges_e": {"net_on_the_adsorbate's_atoms": 0.02}, "dipole_of_the_free_adsorbate_debye": 2.26, "work_function_clean_and_covered_eV": [4.33, 3.99], "structure": {"about": "In Å, from the slab's nearest atom, with z along the outward normal.", "cell_ang": [[10.347, 0.0, 0.0], [-5.174, 8.961, 0.0], [0.0, 0.0, 30.0]], "adsorbate": ["Si 0.92 1.60 3.60", "C 1.81 0.07 3.04", "H 1.37 -0.82 3.49", "H 1.76 -0.04 1.95", "H 2.87 0.10 3.32", "C -0.85 1.62 3.03", "H -1.40 0.80 3.49", "H -1.34 2.56 3.30", "H -0.91 1.51 1.95", "C 1.04 1.82 5.44", "H 0.56 2.75 5.76", "H 0.56 0.99 5.96", "H 2.09 1.85 5.76", "Cl 1.88 3.24 2.73"], "nearest_atoms_of_the_slab": ["F 0.00 0.00 0.00", "F 0.00 2.95 -0.06", "F 2.56 1.47 -0.06", "F -2.60 1.48 -0.13", "F 2.58 -1.51 -0.13", "F 2.58 4.47 -0.14", "Ti -1.71 3.02 -1.31", "Ti 3.47 0.02 -1.31", "Ti -1.68 -0.06 -1.31", "Ti 0.79 -1.49 -1.31", "Ti 0.84 1.45 -1.32"]}}, "as_the_other_functionals_relaxed_it": {"rev-vdW-DF2": {"lattice_longer_by_percent": 0.1, "distance_from_its_Cl_to_F_ang": 3.33}, "vdW-DF2": {"lattice_longer_by_percent": 2.5, "distance_from_its_Cl_to_F_ang": 3.29}}, "orbital_levels_from_the_vacuum_eV": {"about": "An empty level within 1.2 eV of the vacuum is left out.", "r²SCAN+rVV10": {"free_adsorbate": {"highest_filled": -7.3}}}, "runs_below": "They are those on the slab with its adsorbate, and any that ran out of memory. The references' had like inputs, and are left out with their warnings. The first steps were stopped after six on purpose, which the DFT code can call a failure.", "run_times": ["relaxations with a learned potential, and not DFT (122 atoms): 15 s on one shared H100.", "search for poses with the learned potential PET-MAD-S 1.6.0 and D3 (122 atoms): 1,146 s on 16 vCPUs (AMD EPYC).", "r²SCAN+rVV10 first steps from several poses in the DFT code, 4 runs (122 atoms): 394 to 1,871 s each on 8 vCPUs (AMD EPYC, Intel Xeon).", "r²SCAN+rVV10 relaxation, 7 runs (122 atoms): 87 to 1,189 s each on 8 vCPUs (AMD EPYC, Intel Xeon).", "run in the DFT code that needed more memory, 2 runs: 920 to 1,473 s each on 8 vCPUs (AMD EPYC, Intel Xeon).", "r²SCAN+rVV10 single point (122 atoms): 444 s on 16 vCPUs (Intel Xeon).", "r²SCAN+rVV10 single point, 4 runs (122 atoms): 524 to 1,433 s each on 8 vCPUs (AMD EPYC, Intel Xeon).", "rev-vdW-DF2 relaxation, 2 runs (122 atoms): 438 to 449 s each on 8 vCPUs (AMD EPYC).", "rev-vdW-DF2 single point, 2 runs (122 atoms): 105 to 140 s each on 8 vCPUs (AMD EPYC).", "vdW-DF2 relaxation, 2 runs (122 atoms): 766 to 1,053 s each on 8 vCPUs (AMD EPYC, Intel Xeon).", "vdW-DF2 single point, 2 runs (122 atoms): 186 to 248 s each on 8 vCPUs (AMD EPYC, Intel Xeon)."]}